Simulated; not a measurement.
{"formula": "YCoBN", "space_group": "P4/nmm", "property": "orbital make-up of the electronic states", "method": {"name": "r²SCAN, with Löwdin's projections of the states", "program": "our DFT code", "known_error": "In our tests on 61 crystals, our DFT code and VASP agreed within 0.05 eV on a centre and 1 point on a share nine times in ten, but another choice of orbitals often changes a share by 10 to 60% of itself, and typically moves a centre by 0.1 eV, or by 0.3 for an early metal's d and 0.7 for a metal's p."}, "notes": ["Our DFT code projects the states on free atoms' orbitals, made orthogonal by Löwdin's method, and our own script averages over energy, so counts and shares are approximate.", "A shell's centre is the mean energy of the middle 80% of its filled states, over all its element's atoms, and its marks are the means around their 10% and 90% points. Its count includes its share of the bonds, so a formally empty shell has one too.", "What a shell has below the lowest energy that is counted, as in the 2s bands of N, O and F, is left out, so its count can be short.", "Energies are from the Fermi level, and states are counted down to −12 eV. A shell may have gaps between its marks, so its centre is a mean and needn't be a level. Weight in a distant band can pull a mark far out, and the centre too.", "Densities of states are of both spins, and are converged to about 5%, except beside narrow peaks and in dips. Those at the Fermi level are averaged over about 0.1 eV, so beside a steep edge they take in its tail.", "The rest of the states lies in shells that aren't named, such as most elements' outer s, or in no orbital, as between the atoms. Most metals' empty p shells aren't projected on, so their neighbours' counts and shares take in part of that weight.", "The d shell of Y is wide enough to take in part of the neighbours' states, so its weight in the filled states and at the Fermi level can be too high."], "structure": {"origin_choice": 2, "cell": {"a": 3.465, "c": 7.458}, "sites": [["Y", "2c", 0.25, 0.25, 0.3314], ["Co", "2a", 0.75, 0.25, 0], ["B", "2c", 0.25, 0.25, 0.8519], ["N", "2c", 0.25, 0.25, 0.6482]], "relaxed_in": "r²SCAN", "starting_structure": "a calculated one, made by putting other elements into a structure from the Materials Project or the Crystallography Open Database and relaxing it with the learned potential PET-OMat"}, "values": {"filled_shells": {"Y 4d": {"electrons_per_atom": 1.6, "centre_eV": -3.85, "lower_mark_eV": -7.3, "upper_mark_eV": -1.2}, "Co 3d": {"electrons_per_atom": 7.9, "centre_eV": -1.82, "lower_mark_eV": -4.2, "upper_mark_eV": -0.5}, "B 2p": {"electrons_per_atom": 2.3, "centre_eV": -4.18, "lower_mark_eV": -6.4, "upper_mark_eV": -1.1}, "N 2p": {"electrons_per_atom": 4.1, "centre_eV": -4.35, "lower_mark_eV": -6.9, "upper_mark_eV": -1.7}}, "states_at_the_fermi_level_per_eV_per_atom": 0.23, "mean_states_per_eV_per_atom_in_ranges_from_the_fermi_level": {"−1.5 to 0 eV": 0.72, "−0.3 to 0 eV": 0.33, "0 to 0.3 eV": 0.15, "0 to 1.5 eV": 0.3}, "shares_at_the_fermi_level_percent": {"Co 3d": 73, "Y 4d": 16, "B 2p": 6, "N 2p": 3, "the rest": 2}, "states_at_the_fermi_level_per_eV_per_atom_of_its_element": {"Y 4d": 0.15, "Co 3d": 0.66, "B 2p": 0.051, "N 2p": 0.027}}, "ground_state": {"method": "r²SCAN", "program": "our DFT code", "energy_above_hull_meV_per_atom": 0, "magnetic_order": "none"}, "notes_on_the_results": {"notes": ["Within 1.5 eV of the Fermi level the density of states, per eV and atom and averaged over about 0.1 eV, is highest (1.12) at −1.40 eV. It stays above half of that from −2.68 to −0.33 eV, which reaches beyond those 1.5 eV. Within 1.5 eV of the Fermi level it is lowest (0.13) at +0.20 eV."]}, "run_times": {"this_property": ["Our DFT code, r²SCAN single point with density of states (8 atoms, 500 k-points, 3,249-point k-mesh for the density of states): 33 s on 4 vCPUs (AMD EPYC)."]}}